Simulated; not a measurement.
{"formula": "ZrVCo2", "space_group": "Pnma", "property": "orbital make-up of the electronic states", "method": {"name": "r²SCAN, with Löwdin's projections of the states", "program": "our DFT code", "known_error": "In our tests on 61 crystals, our DFT code and VASP agreed within 0.05 eV on a centre and 1 point on a share nine times in ten, but another choice of orbitals often changes a share by 10 to 60% of itself, and typically moves a centre by 0.1 eV, or by 0.3 for an early metal's d and 0.7 for a metal's p."}, "notes": ["Our DFT code projects the states on free atoms' orbitals, made orthogonal by Löwdin's method, and our own script averages over energy, so counts and shares are approximate.", "A shell's centre is the mean energy of the middle 80% of its filled states, over all its element's atoms, and its marks are the means around their 10% and 90% points. Its count includes its share of the bonds, so a formally empty shell has one too.", "Energies are from the Fermi level, and states are counted down to −12 eV, or −17 for Zr 4d and V 3d. A shell may have gaps between its marks, so its centre is a mean and needn't be a level. Weight in a distant band can pull a mark far out, and the centre too.", "Densities of states are of both spins, and are converged to about 5%, except beside narrow peaks and in dips. Those at the Fermi level are averaged over about 0.1 eV, so beside a steep edge they take in its tail.", "The rest of the states lies in shells that aren't named, such as most elements' outer s, or in no orbital, as between the atoms. Most metals' empty p shells aren't projected on, so their neighbours' counts and shares take in part of that weight.", "The remaining notes are on the crystal's structure and ground state.", "r²SCAN puts the magnetic metals Cr, Fe and Co too low in energy beside many of their compounds, so one that has been made can seem unstable, most of all where that element is among its competing phases."], "caution": "The crystal's structure or ground state is in some doubt; see the notes after the results.", "structure": {"cell": {"a": 5.96, "b": 4.154, "c": 8.993}, "sites": [["Zr", "4c", 0.2243, 0.25, 0.1679], ["V", "4c", 0.4449, 0.25, 0.8831], ["Co", "4c", 0.0466, 0.25, 0.8742], ["Co", "4c", 0.2295, 0.25, 0.4534]], "relaxed_in": "r²SCAN", "starting_structure": "a calculated one from the Alexandria database"}, "values": {"filled_shells": {"Zr 4d": {"electrons_per_atom": 3.2, "centre_eV": -2.44, "lower_mark_eV": -4.3, "upper_mark_eV": -0.5}, "V 3d": {"electrons_per_atom": 3.9, "centre_eV": -2.18, "lower_mark_eV": -3.8, "upper_mark_eV": -0.5}, "Co 3d": {"electrons_per_atom": 7.9, "centre_eV": -2.12, "lower_mark_eV": -3.5, "upper_mark_eV": -0.8}}, "states_at_the_fermi_level_per_eV_per_atom": 0.7, "mean_states_per_eV_per_atom_in_ranges_from_the_fermi_level": {"−1.5 to 0 eV": 1.25, "−0.3 to 0 eV": 0.77, "0 to 0.3 eV": 0.75, "0 to 1.5 eV": 1.22}, "shares_at_the_fermi_level_percent": {"Co 3d": 41, "V 3d": 24, "Zr 4d": 21, "the rest": 14}, "states_at_the_fermi_level_per_eV_per_atom_of_its_element": {"Zr 4d": 0.6, "V 3d": 0.68, "Co 3d": 0.57}}, "ground_state": {"method": "r²SCAN", "program": "our DFT code", "energy_above_hull_meV_per_atom": 166, "magnetic_order": "antiferromagnetic", "kind_of_order_is_decided_in_this_method": false}, "notes_on_the_results": {"notes": ["Within 1.5 eV of the Fermi level the density of states, per eV and atom and averaged over about 0.1 eV, is highest (1.97) at +1.15 eV. Within 1.5 eV of the Fermi level it is lowest (0.70) at −0.05 eV.", "The remaining notes are on the crystal's structure and ground state.", "The magnetic order is undecided, since the lowest states are too close to rank with confidence. Only some starts reach its moments, and DFT often gives such a metal moments that the real one lacks, so this one's may not be real."]}, "run_times": {"this_property": ["Our DFT code, r²SCAN single point with density of states (32 atoms, 120 k-points, 792-point k-mesh for the density of states, spin-polarised): 12 min on 16 vCPUs (Intel Xeon)."]}}